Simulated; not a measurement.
{"formula": "Rb2LuSi4O10F", "space_group": "P2_1/m", "property": "band gap", "method": {"name": "HSE06, without phonons or spin–orbit coupling, but for the values that name the coupling", "program": "dft"}, "notes": ["Coordinates of k are in the reciprocal axes of the conventional cell."], "values": {"band_gap_eV": 6.7, "gap_type": "indirect", "valence_top_at": "zone-boundary point k = (0.5, 0.5, −0.5)", "conduction_bottom_at": "Γ", "least_direct_gap_eV": 6.75, "least_direct_gap_at": "Γ", "band_gap_with_spin_orbit_eV": 6.44}, "structure": {"cell": {"a": 11.683, "b": 8.537, "c": 11.854, "beta": 111.74}, "sites": [["Rb", "2e", 0.0021, 0.25, 0.4698], ["Rb", "2e", 0.0827, 0.25, 0.08], ["Rb", "2e", 0.4641, 0.25, 0.0302], ["Rb", "2e", 0.5551, 0.25, 0.4487], ["Lu", "4f", 0.2938, 0.0034, 0.7098], ["Si", "4f", 0.0172, 0.0688, 0.7542], ["Si", "4f", 0.224, 0.5675, 0.9638], ["Si", "4f", 0.2448, 0.0669, 0.3835], ["Si", "4f", 0.3866, 0.5625, 0.2281], ["O", "2e", 0.2775, 0.25, 0.3664], ["O", "2e", 0.5975, 0.25, 0.7836], ["O", "2e", 0.8183, 0.25, 0.0363], ["O", "2e", 0.9704, 0.25, 0.7466], ["O", "4f", 0.094, 0.0293, 0.8987], ["O", "4f", 0.096, 0.0335, 0.6734], ["O", "4f", 0.1054, 0.0419, 0.2831], ["O", "4f", 0.2563, 0.0239, 0.5166], ["O", "4f", 0.2734, 0.5039, 0.1044], ["O", "4f", 0.3204, 0.5394, 0.9011], ["O", "4f", 0.3418, 0.5345, 0.3424], ["O", "4f", 0.4903, 0.53, 0.7533], ["F", "2e", 0.3212, 0.25, 0.7498], ["F", "2e", 0.732, 0.25, 0.3228]], "relaxed_in": "r²SCAN", "starting_structure": "a measured one from the Crystallography Open Database"}, "ground_state": {"method": "r²SCAN", "program": "dft", "energy_above_hull_meV_per_atom": 0, "band_gap_eV": 5.44, "magnetic_order": "none"}, "notes_on_the_results": {"notes": ["HSE06 with spin–orbit coupling wasn't run, since it would probably need more memory than a run is given here.", "The gap with spin–orbit coupling is HSE06's, less the 0.26 eV that the coupling takes from the gap in r²SCAN on this structure."], "on_the_method": {"known_error": "In our tests on 19 crystals other than halides to which it gave over 6 eV, HSE06 missed the measured gap, mostly an edge of absorption, by 0.65 eV on average, and was usually too narrow."}}, "run_times": {"this_property": ["HSE06 single point with band energies (72 atoms, 9 k-points, bands at 7 k-points): 68 s on 32 vCPUs (Intel Xeon).", "r²SCAN+SOC single point with band energies (72 atoms, 12 k-points, with a search for the band edges over many further k-points): 3.5 min on 16 vCPUs (Intel Xeon).", "Together these used 91 vCPU-minutes.", "Of these, the runs added for a study of the band edges with spin–orbit coupling (methods run: r²SCAN+SOC) used 55 vCPU-minutes.", "A calculation may also rest on runs that weren't added for it."]}}